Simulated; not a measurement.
{"formula": "Al2SiO4(OH)2", "space_group": "Pnma", "property": "formation and cohesive energy", "units": {"formation energy": "eV per atom", "cohesive energy": "eV per atom"}, "notes": ["These energies are for 0 K, without zero-point motion, and without spin–orbit coupling unless their method names it.", "The starting structure is a calculated one from the Open Quantum Materials Database, with 44 atoms in the primitive cell.", "The real crystal has each H in one of two places at random. This is an ordered model of it.", "A method without structure_from relaxed the crystal itself. Its time sums all of its runs on this crystal, with any search of magnetic orders. A method with structure_from starts from that ground state, whose runs its time leaves out, and so does one with relaxed_again_from, which then relaxes the crystal by its own method. Runs on elements and free atoms, which many crystals share, are mostly left out too. Machines differ, so like runs' times can differ severalfold. K-points are counted before symmetry."], "calculated": {"the local density approximation": [{"method": "LDA", "program": "our DFT code", "notes": ["Its PAW files were made for PBE, and in tests two programs' LDA formation energies typically differed by 0.01 eV per atom, and by 0.02 in oxides."], "values": {"formation energy": -2.761}, "vCPU_hours": 0.24, "longest_run": "Our DFT code, LDA single point with band energies (44 atoms, 45 k-points, bands at 6 k-points): 16 s on 4 vCPUs (AMD EPYC)"}], "GGAs": [{"method": "BLYP", "program": "our DFT code", "values": {"formation energy": -2.452}, "vCPU_hours": 0.19, "longest_run": "Our DFT code, BLYP single point (44 atoms, 24 k-points, spin-polarised): 12 s on 4 vCPUs (AMD EPYC)"}, {"method": "PBE", "program": "our DFT code", "values": {"formation energy": -2.365}, "vCPU_hours": 0.22, "longest_run": "Our DFT code, PBE relaxation (44 atoms, 24 k-points, 7 steps): 22 s on 16 vCPUs (Intel Xeon)"}, {"method": "PBEsol", "program": "our DFT code", "values": {"formation energy": -2.476}, "vCPU_hours": 0.2, "longest_run": "Our DFT code, PBEsol relaxation (44 atoms, 24 k-points, 7 steps): 13 s on 16 vCPUs (Intel Xeon)"}, {"method": "revPBE", "program": "our DFT code", "values": {"formation energy": -2.201}, "vCPU_hours": 0.16, "longest_run": "Our DFT code, revPBE single point (44 atoms, 24 k-points, spin-polarised): 10 s on 4 vCPUs (AMD EPYC)"}, {"method": "RPBE", "program": "our DFT code", "values": {"formation energy": -2.185}, "vCPU_hours": 0.22, "longest_run": "Our DFT code, RPBE relaxation (44 atoms, 24 k-points, 7 steps): 12 s on 16 vCPUs (AMD EPYC)"}], "GGAs with dispersion forces": [{"method": "BEEF-vdW", "program": "VASP 6.6.1", "values": {"formation energy": -2.369}}, {"method": "optB86b-vdW", "program": "VASP 6.6.1", "values": {"formation energy": -2.537}}, {"method": "optB88-vdW", "program": "VASP 6.6.1", "values": {"formation energy": -2.604}}, {"method": "PBE+D3", "program": "our DFT code", "values": {"formation energy": -2.44}, "vCPU_hours": 0.16, "longest_run": "Our DFT code, PBE+D3 single point (44 atoms, 108 k-points): 14 s on 16 vCPUs (AMD EPYC)"}, {"method": "rev-vdW-DF2", "program": "VASP 6.6.1", "values": {"formation energy": -2.528}}, {"method": "revPBE+D3", "program": "our DFT code", "values": {"formation energy": -2.353}, "vCPU_hours": 0.16, "longest_run": "Our DFT code, revPBE+D3 single point (44 atoms, 24 k-points, spin-polarised): 10 s on 4 vCPUs (AMD EPYC)"}, {"method": "rVV10", "program": "VASP 6.6.1", "values": {"formation energy": -2.528}}, {"method": "vdW-DF-cx", "program": "VASP 6.6.1", "values": {"formation energy": -2.495}}, {"method": "vdW-DF2", "program": "VASP 6.6.1", "values": {"formation energy": -2.582}}, {"method": "vdW-DF3-opt2", "program": "VASP 6.6.1", "values": {"formation energy": -2.565}}], "meta-GGAs": [{"method": "LAK", "program": "VASP 6.6.1", "values": {"formation energy": -2.605}}, {"method": "MS2", "program": "VASP 6.6.1", "values": {"formation energy": -2.464}}, {"method": "revTPSS", "program": "VASP 6.6.1", "notes": ["In our tests this functional took one or more elements, which it isn't run on, to energies that seem too low by over 0.1 eV per atom. A compound could do the same."], "values": {"formation energy": -2.399}}, {"method": "r²SCAN", "program": "our DFT code", "values": {"formation energy": -2.611, "cohesive energy": 5.66}, "vCPU_hours": 0.18, "longest_run": "Our DFT code, r²SCAN single point (44 atoms, 24 k-points, spin-polarised): 16 s on 4 vCPUs (Intel Xeon)"}, {"method": "r²SCAN", "program": "VASP 6.6.1", "values": {"formation energy": -2.617, "cohesive energy": 5.65}}, {"method": "r²SCAN+D3", "program": "our DFT code", "values": {"formation energy": -2.649}, "vCPU_hours": 0.18, "longest_run": "Our DFT code, r²SCAN+D3 single point (44 atoms, 24 k-points, spin-polarised): 14 s on 4 vCPUs (AMD EPYC)"}, {"method": "r²SCAN+D4", "program": "our DFT code", "values": {"formation energy": -2.654}, "vCPU_hours": 0.22, "longest_run": "Our DFT code, r²SCAN+D4 single point (44 atoms, 24 k-points, spin-polarised): 13 s on 4 vCPUs (AMD EPYC)"}, {"method": "r²SCAN+rVV10", "program": "our DFT code", "values": {"formation energy": -2.665, "cohesive energy": 5.76}, "vCPU_hours": 0.27, "longest_run": "Our DFT code, r²SCAN+rVV10 single point (44 atoms, 24 k-points, spin-polarised): 21 s on 16 vCPUs (Intel Xeon)"}, {"method": "SCAN", "program": "VASP 6.6.1", "values": {"formation energy": -2.649}}], "hybrid functionals": [{"method": "B3LYP", "program": "our DFT code", "values": {"formation energy": -2.607}, "vCPU_hours": 0.52, "longest_run": "Our DFT code, B3LYP relaxation (44 atoms, 8 k-points, 6 steps): 30 s on 16 vCPUs (AMD EPYC)"}, {"method": "HSE06", "program": "our DFT code", "values": {"formation energy": -2.497}, "vCPU_hours": 0.51, "longest_run": "Our DFT code, HSE06 relaxation (44 atoms, 8 k-points, 6 steps): 28 s on 16 vCPUs (AMD EPYC)"}, {"method": "HSE06+D3", "program": "our DFT code", "values": {"formation energy": -2.558}, "vCPU_hours": 0.59, "longest_run": "Our DFT code, HSE06+D3 relaxation (44 atoms, 8 k-points, 7 steps): 33 s on 16 vCPUs (AMD EPYC)"}, {"method": "HSEsol", "program": "our DFT code", "values": {"formation energy": -2.597}, "vCPU_hours": 1.5, "longest_run": "Our DFT code, HSEsol relaxation (44 atoms, 8 k-points, 5 steps): 2.9 min on 16 vCPUs (Intel Xeon)"}, {"method": "PBE0", "program": "our DFT code", "values": {"formation energy": -2.507}, "vCPU_hours": 0.44, "longest_run": "Our DFT code, PBE0 relaxation (44 atoms, 8 k-points, 4 steps): 24 s on 16 vCPUs (AMD EPYC)"}, {"method": "r²SCAN0", "program": "our DFT code", "values": {"formation energy": -2.675}, "vCPU_hours": 0.61, "longest_run": "Our DFT code, r²SCAN0 relaxation (44 atoms, 8 k-points, 7 steps): 55 s on 16 vCPUs (Intel Xeon)"}, {"method": "r²SCANh", "program": "our DFT code", "values": {"formation energy": -2.638}, "vCPU_hours": 0.62, "longest_run": "Our DFT code, r²SCANh relaxation (44 atoms, 8 k-points, 5 steps): 43 s on 16 vCPUs (AMD EPYC)"}]}, "without_a_value": [{"methods": ["AM05 in VASP"], "why": "It ran, and gave no value of this that we count. Its report says: Elemental O couldn't be calculated in AM05, so there is no formation energy."}, {"methods": ["OFR2 in VASP"], "why": "Our set-up doesn't run it."}]}